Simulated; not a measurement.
{"formula": "Ca2MgPd5Zn2", "space_group": "P4/mbm", "property": "plasma frequency and Fermi velocity", "method": {"name": "r²SCAN", "program": "The DFT code and BoltzTraP2 26.3.1", "known_error": "In our tests on 28 metals, its plasma frequencies missed the measured ones by 13% in the median and were mostly too high, most of all in the magnets Fe and FeSn, at 1.7 and 2.6 times the measured."}, "notes": ["BoltzTraP2 interpolated the bands from 2695 irreducible k-points. The sums over the Fermi surface are at 300 K, without spin–orbit coupling. The plasma frequency is Drude's, unscreened. All electrons are taken to have one mean free path λ, which isn't calculated. Correlations that make electrons heavier are left out."], "values": {"plasma_frequency_eV": 4.41, "rms_fermi_velocity_1e5_m_per_s": 5.72, "resistivity_times_mean_free_path_1e-16_ohm_m2": 16.4, "lowest_plasma_frequency_eV": 3.68, "highest_plasma_frequency_eV": 5.6, "resistivity_times_mean_free_path_along_best_axis_1e-16_ohm_m2": 12.0, "resistivity_times_mean_free_path_along_worst_axis_1e-16_ohm_m2": 20.1}, "structure": {"cell": {"a": 9.806, "c": 3.664}, "sites": [["Ca", "4g", 0.1749, 0.6749, 0], ["Mg", "2a", 0, 0, 0], ["Pd", "2c", 0, 0.5, 0.5], ["Pd", "8j", 0.0663, 0.2048, 0.5], ["Zn", "4g", 0.3765, 0.8765, 0]], "relaxed_in": "r²SCAN", "starting_structure": "a calculated one from the Alexandria database"}, "ground_state": {"method": "r²SCAN", "program": "dft", "energy_above_hull_meV_per_atom": 58, "magnetic_order": "none"}, "notes_on_the_results": {"notes": ["The plasma frequency is 3.68 eV in the ab plane and 5.60 along c, with a root mean square of 4.41. On their own k-mesh, these sums have 0.40 states per eV and atom at the Fermi level.", "The resistivity times λ is 20.1 × 10⁻¹⁶ Ω m² in the ab plane and 12.0 along c, with a harmonic mean of 16.4."]}, "run_times": {"this_property": ["r²SCAN single point with band energies, 16 runs (20 atoms, 126 k-points): from 24 s (bands at 170 k-points) to 2.2 min (bands at 320 k-points) on 16 vCPUs, summing to 22 min.", "BoltzTraP2, band interpolation and Boltzmann transport, 6 runs (20 atoms): from 3 s (9 bands, 36 irreducible k-points) to 73 s (11 bands, 2,695 irreducible k-points) on 4 vCPUs (AMD EPYC), summing to 1.8 min.", "Together these used 6.0 vCPU-hours."]}}